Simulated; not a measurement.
{"formula": "TiTaNi6", "space_group": "P-6m2", "property": "electric field gradients and quadrupole couplings", "method": {"name": "r²SCAN", "program": "our DFT code", "known_error": "In our tests on 74 crystals, 83 quadrupole couplings of various elements lay typically 10% from the measured ones, and within 25% four times in five, though small ones can be far off."}, "notes": ["The gradients are for atoms at rest. Vzz is the tensor's principal value of largest size. A coupling is the size of eQVzz/h, for the isotope's tabulated quadrupole moment Q (Stone, IAEA, INDC(NDS)-0833, 2021). A site's number counts its element's sites in the structure's order.", "Spin–orbit coupling is left out, which can move the gradients at and beside Ta. In our tests it moved some heavy elements' by next to nothing, and Bi's in Bi₂Se₃ by over half."], "caution": "Some of these results are doubtful; see the notes after them.", "structure": {"cell": {"a": 5.077, "c": 4.194}, "sites": [["Ti", "1a", 0, 0, 0], ["Ta", "1d", "1/3", "2/3", 0.5], ["Ni", "3j", 0.5053, 0.4947, 0], ["Ni", "3k", 0.8296, 0.1704, 0.5]], "relaxed_in": "r²SCAN", "starting_structure": "a calculated one from the Materials Project"}, "values": {"sites": {"Ti": {"Vzz_1e21_V_per_m2": -2.05, "asymmetry": 0.0, "Vzz_axis": "along c", "isotope": "49Ti", "quadrupole_coupling_size_MHz": 12.3, "highest_NQR_line_MHz": 2.63}, "Ta": {"Vzz_1e21_V_per_m2": -11.9, "asymmetry": 0.0, "isotope": "181Ta", "quadrupole_coupling_size_MHz": 913, "highest_NQR_line_MHz": 196}, "Ni1": {"Vzz_1e21_V_per_m2": -3.14, "asymmetry": 0.62, "isotope": "61Ni", "quadrupole_coupling_size_MHz": 12.3, "highest_NQR_line_MHz": 6.54}, "Ni2": {"Vzz_1e21_V_per_m2": 4.03, "asymmetry": 0.9, "isotope": "61Ni", "quadrupole_coupling_size_MHz": 15.8, "highest_NQR_line_MHz": 8.89}}}, "ground_state": {"method": "r²SCAN", "program": "our DFT code", "energy_above_hull_meV_per_atom": 11, "magnetic_order": "none"}, "notes_on_the_results": {"notes": ["The gradient at Ni1 and Ni2 is less sure than the known error says. In our repeats of gradients over 0.3 × 10²¹ V/m² that passed our other checks, our DFT code's and VASP's sizes differed by over a quarter at 17 of 48 sites of Ni and 12 of 44 of Ir, against 4% of all others.", "At Ta, Ni1 and Ni2, a coarser mesh of k-points may change the gradient by up to a quarter, or by 0.04 × 10²¹ V/m² where it is small.", "Where the asymmetry is near 1, Vzz's sign and axis say little."]}, "run_times": {"this_property": ["Our DFT code, r²SCAN single point with electric field gradients (8 atoms, 5,120 k-points): 36 s on 16 vCPUs (AMD EPYC).", "Our DFT code, r²SCAN single point with electric field gradients (8 atoms, 2,535 k-points): 69 s on 4 vCPUs (AMD EPYC).", "Together these used 14 vCPU-minutes."]}}